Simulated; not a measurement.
{"formula": "MnCr2O4", "space_group": "Fd-3m", "property": "surface energy and band edges", "of": {"face": "(1 1 1)", "terminations": ["Cr, with Mn at 0.61 Å beneath it as cut", "Mn, with 3 O at 0.68 Å beneath it as cut"]}, "method": {"name": "r²SCAN+U (U = 1.7 eV on Mn and 1 eV on Cr) on a slab", "program": "dft"}, "notes": ["Those differ slightly, which adds to the error of any difference between the runs, and can by itself fail a check.", "The cut breaks 9.7 Cr–O (2.00 Å) and 6.5 Mn–O (2.04 Å) bonds per nm², for the two new faces together.", "The slab's two sides differ, so its energy and stress are their means, and any pair of numbers is in the order of the terminations.", "With a U, the d or f electrons at a face may have several states, and no other was sought.", "The slab is bare and stoichiometric. A learned potential (PET-OMat) chose its cut.", "The remaining notes are on the crystal's structure and ground state.", "In our tests on oxides, the gap in r²SCAN with a U missed measured ones by 0.5 eV on average, and was about as often too wide as too narrow.", "r²SCAN+U can choose the wrong magnetic order, or give one to a crystal that really has none."], "caution": "Some of these results are doubtful; see the notes after them.", "values": {"mean_surface_energy_J_per_m2": null, "ionisation_energy_eV": null, "electron_affinity_eV": null}, "structure": {"origin_choice": 2, "cell": {"a": 8.45}, "sites": [["Mn", "8a", 0.125, 0.125, 0.125], ["Cr", "16d", 0.5, 0.5, 0.5], ["O", "32e", 0.2641, 0.2641, 0.2641]], "relaxed_in": "r²SCAN+U (U = 1.7 eV on Mn and 1 eV on Cr)", "starting_structure": "a measured one from the Crystallography Open Database", "slab": {"atoms": 70, "thickness_A": 24.4, "surface_cell": {"a": 5.98, "b": 5.98, "gamma": 120.0}}}, "ground_state": {"method": "r²SCAN+U", "program": "dft", "energy_above_hull_meV_per_atom": 0, "magnetic_order": "ferrimagnetic"}, "notes_on_the_results": {"notes": ["As cut, the slab has an electric field inside, from a polar cut or from charge that passes between its sides, and it wasn't relaxed. Another termination of this face needn't have one. Such a field tilts a slab's levels, and makes its energy depend on its thickness. So its figures are unreliable, and none is given as a value.", "The remaining notes are on the crystal's structure and ground state.", "The lowest calculated mixture of competing phases rests on the fitted energy of Cr, with which that metal's compounds are usually off by 0.1 eV for each of its atoms, and seldom by over 0.3. Alloys and other metal-rich compounds of Cr are left out in r²SCAN+U, and one of them might lower the mixture."], "on_the_method": {"known_error": "None applies, since it gives no value."}}, "run_times": {"this_property": ["The learned potential PET-OMat, first guess at the structure, which DFT may not use (14 atoms): 8 s on 4 vCPUs (Intel Xeon).", "The learned potential PET-OMat, screening and relaxations of candidate slabs, 4 runs (at most 96 atoms): from 48 s (1 face) to 5.7 min (7 faces) on 16 vCPUs, summing to 11 min.", "r²SCAN+U relaxation in a fixed cell (84 atoms, 4 k-points, spin-polarised, cell with vacuum, 5 steps): 7 s on one H100 GPU.", "r²SCAN+U relaxation in a fixed cell, 3 runs (spin-polarised, cell with vacuum): from 2.5 min (84 atoms, 6 k-points, 8 steps) to 4.8 min (140 atoms, 12 k-points, 3 steps) on 16 vCPUs (AMD EPYC), summing to 10 min.", "r²SCAN+U single point, 14 runs (spin-polarised): from 36 s (28 atoms, 105 k-points) to 8.6 min (84 atoms, 70 k-points, cell with vacuum) on 16 vCPUs (AMD EPYC), summing to 37 min.", "r²SCAN+U single point, 4 runs (spin-polarised): from 14 s (14 atoms, 80 k-points) to 21 s (14 atoms, 108 k-points) on 4 vCPUs, summing to 70 s.", "r²SCAN+U single point, 2 runs (98 atoms, 60 k-points, spin-polarised, cell with vacuum): 11 min each on 32 vCPUs (AMD EPYC).", "r²SCAN+U single point with band energies, 2 runs (140 atoms, spin-polarised, cell with vacuum): 5.8 min (15 k-points, bands at 18 k-points) and 12 min (9 k-points, bands at 16 k-points) on 16 vCPUs (AMD EPYC).", "r²SCAN+U single point with band energies (14 atoms, 4×4×4 k-mesh, bands at 1 k-point, spin-polarised): 9 s on 4 vCPUs (AMD EPYC).", "HSE06 single point (14 atoms, 4×4×4 k-mesh, spin-polarised): 18 s on 16 vCPUs (AMD EPYC).", "HSE06 single point, 2 runs (84 atoms, spin-polarised, cell with vacuum): 82 min (4 k-points) and 1.9 h (6 k-points) on 32 vCPUs (AMD EPYC).", "r²SCAN+U single point, 2 runs (70 atoms, spin-polarised, cell with vacuum): 3.7 min (16 k-points) and 24 min (100 k-points) on 16 vCPUs (AMD EPYC).", "Together these used 145 vCPU-hours and 7 s of an H100.", "These runs were for 6 cuts of its faces together."]}}